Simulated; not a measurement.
{"formula": "FeCo4Al5", "space_group": "P4/mmm", "property": "Bader charges", "method": {"name": "r²SCAN, with Bader's analysis of the density", "program": "our DFT code", "known_error": "In our tests on over 100 crystals, our DFT code's and VASP's mean charges of an element differed by 0.01 e in the median, and by about 0.3 e at most, in perchlorates, where our DFT code's match a calculation with all the electrons."}, "notes": ["Sites are numbered by element in the order of the structure's list, and are given only where an element's atoms differ by 0.05 e or more.", "A Bader charge is not an oxidation state: in a salt it's usually smaller, and in an alloy it also counts how the atoms share the space.", "Our own script averages the atoms' charges, and gives any maximum of the density on a bond between two like atoms of a non-metal or metalloid to those atoms.", "Electrons between the atoms, as in an electride, count as an atom's unless the density has a maximum there.", "The remaining notes are on the crystal's structure and ground state.", "r²SCAN puts the magnetic metals Cr, Fe and Co too low in energy beside many of their compounds, so one that has been made can seem unstable, most of all where that element is among its competing phases.", "r²SCAN can give a metal moments that are too large, or that the real one lacks, and can choose the wrong order."], "values": {"mean_charges_e": {"Fe": -1.37, "Co": -2.07, "Al": 1.93}, "charges_of_unlike_sites_e": {"Co1": -2.11, "Co2": -2.03, "Al1": 2.04, "Al2": 1.77, "Al3": 2.03}, "mean_basin_volumes_Å3": {"Fe": 17.3, "Co": 18.0, "Al": 5.4}}, "structure": {"cell": {"a": 2.799, "c": 14.821}, "sites": [["Fe", "1a", 0, 0, 0], ["Co", "2g", 0, 0, 0.2074], ["Co", "2g", 0, 0, 0.4026], ["Al", "1d", 0.5, 0.5, 0.5], ["Al", "2h", 0.5, 0.5, 0.1091], ["Al", "2h", 0.5, 0.5, 0.3045]], "relaxed_in": "r²SCAN", "starting_structure": "a calculated one from the Open Quantum Materials Database"}, "ground_state": {"method": "r²SCAN", "program": "our DFT code", "energy_above_hull_meV_per_atom": 7, "magnetic_order": "antiferromagnetic"}, "run_times": {"this_property": ["Our DFT code, r²SCAN single point with Bader charges (20 atoms, 392 k-points, spin-polarised): 30 s on 16 vCPUs (AMD EPYC)."]}}